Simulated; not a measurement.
{"material": "amorphous SiO₂/largely crystalline HfO₂ with an oxide layer of 75% W and 25% Na", "family": "dipole layers between amorphous silica and largely crystalline hafnia", "design": {"dopant": "W", "codopant": "Na", "share": 25}, "added_cations_1e14_per_cm2": {"Na": 1.81, "W": 5.44}, "method": "Learned potentials made this structure. NEP89 quenched the two films, and PET-MAD relaxed them, and then, with every mass set to 25 u, melted the middle of the stack at 5000 K, held it at 3200 K for 4.5 ps, cooled it to 1400 K in 9 ps and then to 100 K, and relaxed it. r²SCAN at 500 eV (PAW, Γ point, dipole correction) then relaxed it for up to 12 steps, towards 0.12 eV/Å. Atoms tagged 0 stayed where the potentials put them, and those tagged 2 moved as one body. The undoped stacks' and crystalline oxides' values were calculated beforehand in the DFT code, with the same PAW files. A threshold shift is the vacuum step of a blank, which is the same stack with a layer of HfO₂, less this stack's.", "check_against_measurements": "This method missed its check: for six elements, differences between mean shifts were 0.32 V off, where 0.25 was allowed and predicting no change gives 0.44. That supports a large change's direction, and not its size. The other quantities are unchecked. No measured shift was compared for Na. No measured shift was compared for W.", "limits": "There is no silicon channel, gate metal or fixed charge, and the layer was put at the interface by hand. The potentials have no explicit long-range electrostatics. PET-MAD's energies favour large dipoles more than r²SCAN's do, so it probably exaggerates differences between layers. The slab's free faces can set its gap. The melt's height is fixed by an assumed volume for each oxide, which the added thickness mostly repeats.", "note": "This is one small glass. Its step scatters from glass to glass by 0.6 to 1.2 V, depending on the layer, so only the mean of many is a prediction. A state's shares are as the DFT code divides it among the atoms, and another division would give other shares.", "zero_of_the_shifts": "The blank only adds HfO₂ to HfO₂, which should shift nothing, yet its vacuum step lies 0.26 ± 0.05 V from that of the stack with no layer, for an unknown cause. So the zero of these shifts is unsure by about that much, and those from the blank were mostly more negative than the measured ones.", "threshold_shift_of_all_cells_V": {"mean": -0.614, "standard_error": 0.08, "cells": 126, "mean_from_the_stack_with_no_layer": -0.355}, "r2SCAN": {"vacuum_step_hafnia_less_silica_eV": -0.821, "slab_gap_eV": 2.267, "highest_filled_state_shares": {"O": 0.94, "Si": 0.04, "Hf": 0.0, "W": 0.0, "Na": 0.02}, "lowest_empty_state_shares": {"O": 0.39, "Si": 0.01, "Hf": 0.05, "W": 0.55, "Na": 0.0}, "threshold_shift_V": -0.601, "largest_force_left_eV_per_angstrom": 0.059, "dopants": {"Na": {"effective_coordination_number": 3.86, "oxygen_bond_angstrom": 2.315, "share_of_its_oxygens_on_Si": 0.38, "share_of_its_oxygens_on_Hf": 0.38}, "W": {"effective_coordination_number": 4.2, "oxygen_bond_angstrom": 1.802, "share_of_its_oxygens_on_Si": 0.15, "share_of_its_oxygens_on_Hf": 0.69}}, "Si_O_Si_bridges": 43, "oxygens_on_one_Si": 10, "O_O_bonds": 0}, "structure_from_the_learned_potentials": {"cell_angstrom": [10.5, 10.5, 30.0], "elements": "O O Si O O O O O O Si Si O Si Si Si O O O Si O O O Si O O O Si Si O O Si O O O Si O Si O O Si O O O O O Si O Si O Si Si O O Si Si Si O O O O O Si O O O O Si Si O O O O Hf Hf O Hf O O Hf O Hf O O Hf Hf O Hf O Hf O O O O O O Hf O O O O O Hf O Hf O O Hf Hf O O Hf O O O O O O O O O Hf O O O O Hf O O Hf Hf Hf O O Hf O Hf Hf O O O O O Hf O O W O Na O O Na O O W O O W O O O O O O O W O O O W W O", "tags": "100001000111110101000100000111101001000111011101100111001001000100101010111212121111222121222211111122111121212122212122121122121111222222221122111111111111111111111111111", "positions_angstrom": [[5.389, 4.575, 10.152], [2.27, 1.735, 8.364], [4.449, 5.534, 6.166], [8.019, 7.15, 5.174], [8.524, 3.012, 6.398], [9.766, 4.625, 10.901], [5.318, 6.712, 5.426], [0.569, 9.319, 8.614], [6.514, 10.289, 7.664], [2.244, 2.717, 9.667], [1.569, 5.896, 12.751], [5.532, 8.6, 9.423], [7.608, 10.079, 12.951], [4.781, 9.689, 12.325], [6.81, 8.898, 8.481], [7.168, 3.919, 12.119], [5.598, 1.404, 5.801], [8.312, 9.064, 9.122], [6.651, 0.181, 6.066], [6.735, 7.722, 7.372], [9.37, 0.597, 7.817], [4.31, 0.712, 12.74], [8.494, 4.187, 7.511], [1.124, 5.967, 8.289], [9.398, 8.479, 6.865], [2.342, 7.92, 7.143], [1.857, 1.486, 6.776], [9.764, 3.232, 10.116], [3.269, 2.159, 10.779], [2.377, 4.663, 13.481], [7.336, 2.322, 11.763], [7.057, 4.287, 8.211], [5.697, 6.157, 12.348], [2.818, 5.676, 6.072], [5.484, 4.293, 8.556], [0.737, 2.573, 10.277], [4.62, 2.615, 6.299], [8.17, 0.663, 5.629], [8.886, 5.684, 7.095], [3.929, 8.639, 9.67], [2.058, 7.268, 13.427], [6.347, 9.708, 11.908], [1.88, 10.378, 6.544], [3.238, 7.148, 9.511], [7.141, 9.114, 14.247], [2.212, 5.842, 9.58], [4.791, 5.529, 7.762], [3.925, 4.469, 13.924], [4.636, 8.571, 13.501], [1.972, 9.331, 7.778], [1.638, 6.504, 6.823], [8.604, 2.244, 10.719], [9.933, 7.529, 10.962], [6.387, 5.151, 11.32], [9.27, 1.555, 6.494], [6.573, 7.714, 5.752], [1.771, 5.866, 11.133], [0.367, 1.914, 6.217], [4.869, 4.063, 5.566], [7.49, 1.274, 13.004], [4.868, 2.918, 7.9], [9.285, 6.987, 6.212], [3.149, 9.836, 8.77], [5.89, 1.974, 11.071], [9.59, 3.572, 8.539], [6.321, 9.27, 5.279], [4.465, 2.087, 11.849], [9.541, 9.507, 8.121], [3.762, 9.184, 11.175], [3.066, 2.214, 5.979], [2.664, 4.272, 9.346], [0.346, 6.641, 5.821], [4.611, 5.834, 20.223], [8.373, 4.865, 20.582], [9.802, 0.611, 21.208], [2.953, 0.782, 23.289], [4.71, 2.918, 20.034], [8.203, 9.873, 22.81], [5.949, 9.628, 16.955], [6.452, 7.468, 24.824], [9.833, 2.093, 19.62], [8.106, 0.329, 19.282], [9.821, 6.136, 21.222], [4.826, 9.54, 20.639], [9.952, 6.029, 23.3], [2.949, 4.655, 24.774], [8.206, 3.364, 24.397], [4.414, 5.954, 14.439], [4.704, 8.616, 24.394], [6.463, 5.68, 21.023], [1.204, 7.145, 23.008], [4.701, 1.9, 23.003], [4.703, 7.147, 23.006], [2.951, 9.905, 24.757], [5.116, 8.053, 15.98], [6.268, 1.801, 19.489], [5.201, 5.65, 18.174], [2.393, 9.536, 15.078], [7.652, 10.422, 16.665], [1.554, 8.053, 20.159], [9.951, 7.467, 24.823], [2.953, 6.028, 23.3], [2.951, 6.034, 21.285], [1.143, 6.127, 20.324], [3.058, 10.497, 20.896], [9.521, 8.675, 20.445], [6.452, 6.032, 23.297], [2.805, 2.931, 19.488], [9.957, 2.215, 24.817], [7.81, 2.926, 20.061], [8.203, 8.619, 24.395], [1.322, 1.861, 20.106], [8.208, 4.624, 22.817], [1.207, 1.899, 22.998], [1.198, 9.871, 22.81], [3.008, 2.209, 17.635], [6.455, 9.911, 24.766], [5.325, 10.426, 18.78], [4.708, 9.872, 22.811], [9.958, 4.657, 24.774], [1.108, 9.921, 20.501], [2.953, 2.212, 24.824], [6.812, 8.673, 20.827], [6.321, 0.65, 21.157], [4.698, 4.621, 22.818], [4.702, 3.364, 24.399], [10.144, 4.007, 19.993], [6.453, 4.658, 24.768], [3.338, 7.707, 14.897], [6.29, 7.232, 14.01], [9.55, 0.167, 17.175], [4.521, 7.742, 19.936], [8.201, 7.148, 23.006], [9.955, 0.78, 23.29], [6.453, 2.218, 24.82], [1.203, 8.615, 24.395], [6.453, 0.782, 23.292], [2.955, 7.465, 24.826], [9.952, 9.909, 24.765], [8.204, 1.899, 23.004], [10.104, 8.612, 16.604], [2.548, 4.826, 19.272], [1.206, 3.364, 24.396], [1.203, 4.62, 22.815], [9.072, 9.697, 12.574], [4.295, 2.179, 16.38], [10.483, 5.781, 13.033], [9.538, 8.262, 14.231], [4.37, 3.665, 15.328], [4.775, 0.527, 15.902], [0.233, 9.828, 11.212], [6.989, 6.138, 15.755], [1.324, 0.563, 12.852], [9.15, 6.216, 11.714], [7.604, 6.0, 10.626], [6.929, 8.034, 17.971], [1.582, 0.541, 14.553], [10.067, 5.983, 15.785], [2.16, 7.033, 16.428], [4.503, 3.416, 12.816], [8.102, 6.807, 13.123], [7.93, 5.494, 18.542], [0.197, 6.348, 18.5], [0.29, 10.398, 18.741], [8.224, 9.754, 20.788], [5.68, 2.461, 17.48], [2.636, 1.883, 15.076], [10.494, 0.578, 15.399], [0.398, 7.013, 16.865], [6.731, 6.326, 17.523], [9.579, 2.056, 17.698]]}, "structure_after_r2SCAN": {"cell_angstrom": [10.5, 10.5, 30.0], "elements": "O O Si O O O O O O Si Si O Si Si Si O O O Si O O O Si O O O Si Si O O Si O O O Si O Si O O Si O O O O O Si O Si O Si Si O O Si Si Si O O O O O Si O O O O Si Si O O O O Hf Hf O Hf O O Hf O Hf O O Hf Hf O Hf O Hf O O O O O O Hf O O O O O Hf O Hf O O Hf Hf O O Hf O O O O O O O O O Hf O O O O Hf O O Hf Hf Hf O O Hf O Hf Hf O O O O O Hf O O W O Na O O Na O O W O O W O O O O O O O W O O O W W O", "tags": "100001000111110101000100000111101001000111011101100111001001000100101010111212121111222121222211111122111121212122212122121122121111222222221122111111111111111111111111111", "positions_angstrom": [[5.363, 4.558, 10.148], [2.27, 1.735, 8.364], [4.449, 5.534, 6.166], [8.019, 7.15, 5.174], [8.524, 3.012, 6.398], [9.705, 4.648, 10.869], [5.318, 6.712, 5.426], [0.569, 9.319, 8.614], [6.514, 10.289, 7.664], [2.225, 2.732, 9.658], [1.506, 5.962, 12.721], [5.531, 8.605, 9.423], [7.561, 10.103, 12.932], [4.733, 9.747, 12.33], [6.81, 8.898, 8.481], [7.16, 3.933, 12.113], [5.598, 1.404, 5.801], [8.311, 9.069, 9.118], [6.651, 0.181, 6.066], [6.735, 7.722, 7.372], [9.37, 0.597, 7.817], [4.273, 0.773, 12.717], [8.494, 4.187, 7.511], [1.124, 5.967, 8.289], [9.398, 8.479, 6.865], [2.342, 7.92, 7.143], [1.857, 1.486, 6.776], [9.747, 3.242, 10.116], [3.257, 2.17, 10.754], [2.339, 4.728, 13.397], [7.321, 2.336, 11.751], [7.057, 4.287, 8.211], [5.606, 6.108, 12.359], [2.818, 5.676, 6.072], [5.484, 4.293, 8.556], [0.724, 2.599, 10.275], [4.62, 2.615, 6.299], [8.17, 0.663, 5.629], [8.886, 5.684, 7.095], [3.929, 8.649, 9.674], [1.966, 7.325, 13.435], [6.294, 9.727, 11.898], [1.88, 10.378, 6.544], [3.245, 7.155, 9.508], [7.1, 9.13, 14.211], [2.205, 5.863, 9.578], [4.791, 5.529, 7.762], [3.894, 4.598, 13.828], [4.568, 8.668, 13.541], [1.972, 9.331, 7.778], [1.638, 6.504, 6.823], [8.591, 2.248, 10.712], [9.863, 7.545, 10.922], [6.344, 5.143, 11.319], [9.27, 1.555, 6.494], [6.573, 7.714, 5.752], [1.712, 5.946, 11.106], [0.367, 1.914, 6.217], [4.869, 4.063, 5.566], [7.461, 1.292, 12.991], [4.868, 2.918, 7.9], [9.285, 6.987, 6.212], [3.149, 9.836, 8.77], [5.878, 2.001, 11.054], [9.59, 3.572, 8.539], [6.321, 9.27, 5.279], [4.449, 2.143, 11.824], [9.541, 9.507, 8.121], [3.743, 9.195, 11.176], [3.066, 2.214, 5.979], [2.653, 4.291, 9.363], [0.346, 6.641, 5.821], [3.953, 6.174, 20.11], [7.733, 5.174, 20.547], [9.153, 1.006, 21.134], [2.283, 1.168, 23.207], [4.271, 3.131, 19.941], [7.533, 10.26, 22.728], [5.723, 9.841, 17.038], [5.782, 7.855, 24.742], [9.443, 2.435, 19.592], [7.504, 0.556, 19.186], [9.158, 6.487, 21.127], [4.211, 9.866, 20.534], [9.282, 6.416, 23.218], [2.279, 5.041, 24.692], [7.536, 3.751, 24.315], [4.29, 6.095, 14.422], [4.034, 9.002, 24.313], [5.818, 6.003, 20.924], [0.534, 7.532, 22.926], [4.031, 2.286, 22.922], [4.033, 7.534, 22.924], [2.281, 10.292, 24.675], [4.935, 8.183, 16.119], [5.852, 2.08, 19.407], [4.721, 6.012, 18.092], [2.19, 9.659, 14.924], [7.411, 10.612, 16.573], [0.82, 8.147, 19.935], [9.281, 7.854, 24.741], [2.283, 6.415, 23.219], [2.281, 6.337, 21.193], [0.482, 6.148, 20.247], [2.385, 10.665, 20.728], [8.946, 9.012, 20.578], [5.782, 6.418, 23.216], [2.45, 3.181, 19.218], [9.287, 2.601, 24.735], [7.357, 3.213, 20.006], [7.533, 9.005, 24.313], [0.912, 2.433, 20.024], [7.538, 5.01, 22.736], [0.537, 2.285, 22.916], [0.528, 10.257, 22.728], [2.707, 2.334, 17.402], [5.785, 10.297, 24.685], [4.844, 10.688, 18.709], [4.038, 10.258, 22.729], [9.288, 5.044, 24.693], [0.473, 9.951, 20.473], [2.283, 2.598, 24.742], [6.198, 8.988, 20.774], [5.766, 0.958, 21.094], [4.028, 5.008, 22.736], [4.032, 3.751, 24.317], [9.629, 4.384, 20.018], [5.783, 5.044, 24.687], [3.214, 7.837, 14.911], [6.22, 7.287, 13.966], [9.272, 0.505, 17.083], [3.88, 8.084, 19.837], [7.531, 7.534, 22.924], [9.285, 1.166, 23.209], [5.783, 2.604, 24.738], [0.533, 9.001, 24.313], [5.783, 1.169, 23.21], [2.285, 7.852, 24.744], [9.282, 10.295, 24.684], [7.534, 2.285, 22.922], [10.003, 8.943, 16.782], [2.224, 5.084, 19.148], [0.536, 3.75, 24.314], [0.533, 5.006, 22.733], [9.024, 9.717, 12.552], [4.079, 2.282, 16.237], [10.423, 5.789, 12.988], [9.429, 8.311, 14.226], [4.28, 3.789, 15.228], [4.583, 0.624, 15.806], [0.17, 9.794, 11.178], [6.767, 6.327, 15.747], [1.117, 0.684, 12.739], [9.09, 6.236, 11.695], [7.53, 6.024, 10.618], [6.671, 8.292, 18.056], [1.407, 0.689, 14.432], [9.998, 6.5, 15.554], [2.028, 7.33, 16.507], [4.477, 3.503, 12.747], [8.027, 6.834, 13.086], [7.391, 5.731, 18.505], [-0.165, 6.315, 18.292], [-0.209, 10.806, 18.816], [7.592, 10.083, 20.743], [5.417, 2.623, 17.382], [2.542, 2.009, 14.834], [10.375, 0.854, 15.376], [0.243, 7.306, 16.87], [6.276, 6.646, 17.464], [9.16, 2.366, 17.657]]}, "run_times": ["melt and quench of 2 cells with the learned potential PET-MAD, 64 runs (171 atoms): 2,325 to 6,696 s each on 4 vCPUs (AMD EPYC, Intel Xeon).", "r²SCAN relaxation, 127 runs (171 atoms): 141 to 1,203 s each on 16 vCPUs (AMD EPYC, Intel Xeon).", "HSE06 single point, 4 runs (171 atoms): 728 to 1,085 s each on 16 vCPUs (AMD EPYC, Intel Xeon)."]}